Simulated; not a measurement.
{"step": "Al(CH3)3Br* → Al(CH3)3* + Br*", "face": "Al₃Ta(110)", "about": "Part of a network of reactions for the thermal atomic layer deposition of Al3Ta on itself. The slab was cut from the crystal at rev-vdW-DF2's lattice (a = 3.846, c = 8.550 Å), and is 8.1 Å thick, with its lowest 57% of atoms held and Al outermost. In rev-vdW-DF2 it had the lowest surface energy of 23 endings of 9 low-index faces that aren't polar, each in its smallest cell, at chemical potentials midway between those of the film's equilibria with its two neighbouring solids. In rev-vdW-DF2's tests of this slab with Cl, CO and an adatom, a finer k-mesh than the energies' moved an energy of adsorption by up to 0.01 eV (0.7%), a wider cell (where the site was the same) by 0.01 eV (0.6%), and more held layers by 0.04 eV (2.3%), where the percentages are of those energies' mean size.", "method": "Plane-wave PAW DFT in our DFT code. rev-vdW-DF2 made the structures and vibrations, from starts that learned potentials proposed, and r²SCAN+rVV10, optB88-vdW and RPBE are single points on those structures. optB88-vdW is close kin to rev-vdW-DF2, so their agreement shows little, and RPBE has no dispersion, so it binds large fragments too weakly. A star marks what is adsorbed. Each fragment is alone in its cell on a clean face, where a film that grows is crowded and rough. Energies are electronic, with no zero-point energy unless they say so. The slab is Al66Ta18, with its lowest 48 atoms held, in a cell of 1.40 nm² by 27.5 Å, with a dipole correction. Its k-mesh is 2×2 shifted for structures and 3×3 for energies, which are extrapolated from a Gaussian smearing of 0.2 eV. Each energy had a search for lower electronic states. rev-vdW-DF2's also tested for a magnet, and the other methods have spin only where it found one. Wavenumbers are with the slab held still, so by the reduced mass the stretch of a bond to one of its atoms is too low, by up to about half where that atom is much the lighter. Reactants and products are each at their lowest found, and apart, from runs that aren't among those timed here. For a metal complex that any cycle doses, a whole silane, H2, O2, O3 and N2O, that is only among the forms in which it lands from the gas. Atoms count as bonded within 1.22 times the sum of their covalent radii plus 0.1 Å, and hollows of different stacking aren't told apart.", "search": "The learned potential PET-MAD began 18 scans and 40 guesses with the bonds half made, and refined the lowest, which it also tried at 24 other places. Another learned potential climbed from 32 copies of the lowest tops. DFT tried 3 of the lowest paths, and a lower one may exist. Moves between sites and conformers are taken to be faster than the step. One calculator jumped between all these structures, which is the likely cause of any warning on its trajectory's energy.", "known_errors": ["Against 15 barriers of small molecules on Ru, Rh, Ir and NiAl, derived from measurements (three are those of functionals that match molecular beams, one of them RPBE), the mean absolute error was 0.41 eV (46% of the mean size) in rev-vdW-DF2, 0.50 (55%) in r²SCAN+rVV10, 0.35 (39%) in optB88-vdW and 0.16 (18%) in RPBE. On average rev-vdW-DF2 put the 7 from the gas 0.56 eV (77%) too low, the 5 splittings on the surface 0.29 eV (31%) too low and the 3 recombinations 0.28 eV (22%) too high. In rev-vdW-DF2, 29 differences between them of over 0.2 eV (0.87 on average) were 58% off, and 86% had the right sign. So rev-vdW-DF2 missed our pass mark (0.2 eV and 25%, with differences under 50% off and 85% right in sign). RPBE met it. Trends between faces are barely tested. No measured case had a halogen, a precursor or a large ligand, or was on Mo or a silicide.", "In all 26 whole reactions that were checked against tabulated enthalpies (of metal halides, carbonyls and RuO₄), all four methods put the way from the gaseous precursor to the film too far uphill, by a mean 1.6 to 1.9 eV a molecule (47% to 57% of the mean size). Their spread doesn't show this error, and how it's shared among the steps is unknown.", "A random 162 steps were searched again on PET-MAD alone, about three times as hard and from another seed. In rev-vdW-DF2 its top was over 0.1 eV lower (about 14% of a typical barrier) in 24, and that much higher in 11. Only 10 of the lower ones were converged saddles that lead to the products, and those were at most 0.5 eV lower.", "As a test of the program alone, VASP made r²SCAN+rVV10 single points on the same structures for 1099 steps of smaller fragments without spin. Its barriers differed from our DFT code's by a mean 0.004 eV (0.6% of their mean size), and by at most 0.03."], "outcome": "On the lowest proposed path DFT couldn't converge this step's saddle, so the barrier is only an estimate, which may be too high or too low. The top is no stationary point: DFT relaxed it with its reacting coordinates held where PET-MAD's path was highest, and with springs on any other bond within the adsorbate that was about to part. ", "reaction_energy_eV": {"rev-vdW-DF2": -0.45, "r²SCAN+rVV10": -0.61, "optB88-vdW": -0.3, "RPBE": -0.21, "range": "0.40 eV, 102% of their mean size (0.31 eV without RPBE)", "signs": "agree"}, "in_rev-vdW-DF2": {"apart": {"Al(CH3)3Br*": "Br to 1 Al", "Al(CH3)3*": "Al to 2 Al and 1 Ta; C to 1 Al (×2)", "Br*": "Br to 2 Al"}, "at_the_top": {"bonds_to_the_slab_Å": {"Br2–Al(s)": [2.59, 2.63]}, "own_bonds_Å": {"Al1–C3": 1.97, "Al1–C7": 1.96, "Al1–C11": 1.98}, "bader_charge_e": -0.86, "bader_charges_e": {"Al1": 2.25, "Br2": -0.81, "C3": -0.74, "C7": -0.73, "C11": -0.74}, "work_function_eV": {"clean": 4.01, "with_it": 4.26}, "largest_move_of_a_slab_atom_Å": 0.09, "wavenumbers_cm-1": "17i 31 33 44 46 51 61 65 75 79 87 132 167 169 177 503 528 551 571 625 626 688 725 732 1165 1169 1184 1386 1391 1392 1399 1401 1404 2906 2908 2926 2969 2970 2981 2989 2996 3017", "structure_Å": "Al1 0.00 0.00 3.97; Br2 3.36 -0.52 2.29; C3 0.04 1.83 3.22; H4 -0.89 2.10 2.69; H5 0.87 1.94 2.51; H6 0.21 2.57 4.02; C7 1.18 -0.50 5.45; H8 1.51 -1.55 5.37; H9 2.07 0.13 5.53; H10 0.64 -0.42 6.41; C11 -1.34 -1.32 3.36; H12 -0.91 -2.05 2.65; H13 -2.21 -0.86 2.86; H14 -1.71 -1.91 4.21; Al(s) 4.78 -0.22 0.08; Al(s) 2.03 -0.22 0.09"}}, "run_times": ["a search for a fragment's poses with the learned potential PET-MAD (98 atoms): 306 s on 16 vCPUs (AMD EPYC).", "a search for a step's saddles with the learned potential PET-MAD (98 atoms): 2,935 s on 16 vCPUs (Intel Xeon).", "rev-vdW-DF2 search for a saddle and its ends in our DFT code, with the learned potential PET-MAD choosing the steps (98 atoms): 2,402 s on 16 vCPUs (AMD EPYC).", "rev-vdW-DF2 relaxation of a slab in our DFT code (84 atoms): 35 s on 16 vCPUs (AMD EPYC).", "rev-vdW-DF2 single point on a slab in our DFT code, with a search for lower electronic states, 3 runs (84 to 98 atoms): 17 to 321 s each on 16 vCPUs (AMD EPYC).", "r²SCAN+rVV10 single point on a slab in our DFT code, with a search for lower electronic states, 2 runs (84 to 98 atoms): 101 to 189 s each on 16 vCPUs (AMD EPYC).", "optB88-vdW single point on a slab in our DFT code, with a search for lower electronic states, 2 runs (84 to 98 atoms): 38 to 60 s each on 16 vCPUs (AMD EPYC).", "RPBE single point on a slab in our DFT code, with a search for lower electronic states, 2 runs (84 to 98 atoms): 43 to 52 s each on 16 vCPUs (AMD EPYC).", "searches for saddles and their ends with a learned potential, and not DFT (98 atoms): 25 s on one shared H100.", "rev-vdW-DF2 force constants of an adsorbate by finite differences in our DFT code, 3 runs (98 atoms): 505 to 1,022 s each on 16 vCPUs (AMD EPYC, Intel Xeon)."]}